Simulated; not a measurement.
{"formula": "MgTaMoO6", "space_group": "P4_2nm", "property": "lattice thermal conductivity", "of": {"temperature_K": 300}, "method": {"name": "the phonons' Boltzmann equation with three-phonon, four-phonon and isotope scattering but none by spins, and wave-like tunnelling between branches, on forces from r²SCAN+U", "program": "The DFT code, phono3py 4.13 and FourPhonon 1.3, with our own scripts for the force constants", "known_error": "In our test of r²SCAN near 300 K on 7 crystals with such strongly damped phonons, it was typically a factor of 1.4 from the measured value, and mostly too low. None of those was a metal or a magnet, or held hydrogen."}, "notes": ["The crystal is taken as perfectly ordered, and any mixing of its elements on one kind of site, as in a solid solution, would usually lower the conductivity, and greatly if their masses differ widely.", "The conductivity is a mean over directions, for the perfect lattice as it is at 0 K, whether or not that survives to this temperature.", "The force constants were fitted to the forces in 78 randomly displaced supercells, with Born charges found by perturbation theory with PBEsol+U, on the crystal as relaxed in that, with a U of 4.38 eV on Mo.", "The forces are those of the ferromagnetic state that was calculated, at 0 K. Heat that the spins carry is left out, and so is their scattering of phonons. That scattering would lower the lattice's part, above all where the spins are disordered. In our test at 300 K, MnF₂, MnO and MnTe, and NiO and Fe₂O₃ with a U, came out at 0.7 to 1.4 times their measured conductivities, but Cr₂O₃ at 3.4 times.", "The strongest bonds set the cubic forces' share, which says little of a loosely held atom.", "The carriers' medians are weighted by the heat that each mode carries, and that of the free path needn't be the product of the other two. These medians follow whichever modes still carry the heat, so more scattering can raise them.", "Branches are counted from the lowest at each wavevector.", "The phonons' mesh has 405 wavevectors, and a listed mode's share of the heat is that of all its equivalent wavevectors together. The modes nearest Γ also stand for the longer waves that the mesh misses, so their shares, and those of the lowest frequencies, depend on the mesh. The four-phonon rates are sampled at random, so the lifetime and share of a mode that is scattered mostly that way can be far off.", "Tunnelling between branches is in the conductivity, and is left out of the shares of the heat and of the medians.", "The heat capacity and the diffusivity too are the vibrations' alone.", "Wavevectors q are in the reciprocal axes of the conventional cell.", "The values leave out spin–orbit coupling.", "The remaining notes are on the crystal's structure and ground state.", "The gap in r²SCAN+U may be too narrow, but a U on Mo or W can also open a gap in a crystal that is really a metal.", "r²SCAN+U can choose the wrong magnetic order, or give one to a crystal that really has none.", "A U can give moments to a compound with one d electron that really has none, as it does the metal SrVO₃, and VO₂, whose ions really pair."], "caution": "Some of these results are doubtful; see the notes after them.", "values": {"conductivity_W_per_m_K": 3.3, "conductivity_by_axis_W_per_m_K": {"a": 3.5, "b": 3.5, "c": 2.9}, "isotopically_pure_conductivity_W_per_m_K": 3.3, "conductivity_in_100_nm_grains_W_per_m_K": 2.7, "conductivity_by_axis_within_one_100_nm_grain_W_per_m_K": {"a": 2.9, "b": 2.9, "c": 2.2}, "frequency_below_which_heat_is_carried_in_100_nm_grains_cm-1": {"50%": 90, "90%": 276}, "percent_of_heat_by_the_lowest_three_branches_in_100_nm_grains": 34, "lattice_thermal_diffusivity_mm2_per_s": 1.2, "isochoric_heat_capacity_MJ_per_m3_K": 2.76, "heat_carriers": {"median_free_path_nm": 11, "median_speed_km_per_s": 3.0, "median_lifetime_ps": 3.6, "percent_of_heat_capacity_that_carries_half_the_heat": 0.87}, "frequency_below_which_heat_is_carried_cm-1": {"50%": 77, "90%": 250}, "percent_of_heat_by_frequency_cm-1": {"0 to 50": 19, "50 to 100": 46, "100 to 150": 14, "150 to 200": 6, "200 to 250": 5, "250 to 300": 5, "300 to 350": 2, "over 350": 4}, "percent_of_heat_by_branch": {"1": 14, "2": 7, "3": 15, "4": 17, "5": 21, "6": 5, "7 to 54": 22}, "modes_that_carry_the_most_heat": [{"branch": 4, "at": "q = (1/9, 0, 0)", "equivalent_wavevectors": 4, "frequency_cm-1": 51, "speed_km_per_s": 6.0, "lifetime_ps": 16, "percent_of_heat": 8.7}, {"branch": 5, "at": "q = (1/9, 0, 1/5)", "equivalent_wavevectors": 8, "frequency_cm-1": 73, "speed_km_per_s": 6.0, "lifetime_ps": 8.4, "percent_of_heat": 7.4}, {"branch": 1, "at": "q = (1/9, 0, 1/5)", "equivalent_wavevectors": 8, "frequency_cm-1": 37, "speed_km_per_s": 3.1, "lifetime_ps": 23, "percent_of_heat": 5.3}, {"branch": 5, "at": "q = (0, 0, 1/5)", "equivalent_wavevectors": 2, "frequency_cm-1": 51, "speed_km_per_s": 6.8, "lifetime_ps": 16, "percent_of_heat": 4.9}, {"branch": 1, "at": "q = (1/9, 0, 0)", "equivalent_wavevectors": 4, "frequency_cm-1": 30, "speed_km_per_s": 3.4, "lifetime_ps": 28, "percent_of_heat": 4.9}, {"branch": 3, "at": "q = (2/9, 1/9, 0)", "equivalent_wavevectors": 8, "frequency_cm-1": 63, "speed_km_per_s": 4.1, "lifetime_ps": 6.3, "percent_of_heat": 2.0}, {"branch": 2, "at": "q = (0, 0, 1/5)", "equivalent_wavevectors": 2, "frequency_cm-1": 26, "speed_km_per_s": 3.1, "lifetime_ps": 29, "percent_of_heat": 1.9}, {"branch": 1, "at": "q = (0, 0, 1/5)", "equivalent_wavevectors": 2, "frequency_cm-1": 26, "speed_km_per_s": 3.1, "lifetime_ps": 29, "percent_of_heat": 1.9}], "heat_capacity_weighted_anharmonic_linewidth_percent_of_frequency": 5.5, "cubic_forces_at_classical_thermal_displacements_percent_of_harmonic": 14, "four_phonon_percent_of_heat_carrying_phonons_scattering": 18, "tunnelling_percent_of_conductivity": 20}, "structure": {"cell": {"a": 4.656, "c": 9.31}, "sites": [["Mg", "2a", 0, 0, 0], ["Ta", "2a", 0, 0, 0.3402], ["Mo", "2a", 0, 0, 0.6684], ["O", "4c", 0.1922, 0.1922, 0.4992], ["O", "4c", 0.2029, 0.2029, 0.8272], ["O", "4c", 0.2103, 0.2103, 0.1762]], "relaxed_in": "r²SCAN+U (U = 2.7 eV on Mo)", "starting_structure": "a calculated one from the Alexandria database"}, "ground_state": {"method": "r²SCAN+U", "program": "dft", "energy_above_hull_meV_per_atom": 43, "magnetic_order": "ferromagnetic", "kind_of_order_is_decided_in_this_method": false}, "notes_on_the_results": {"notes": ["The conductivity would be 21% higher without four-phonon scattering, and 1% lower in the relaxation-time approximation.", "Our own correction for the longest sound waves, which phono3py's mesh samples poorly, gives 12% of the conductivity.", "The grains' walls are taken to scatter every phonon. The conductivity in grains includes 0.67 W/(m K) of tunnelling, which was calculated again with the walls' scattering added to the modes' widths. The values by axis within one grain include tunnelling.", "Tunnelling isn't calculated again for the mean values without four-phonon scattering and with one isotope of each element, but is held at 0.67 W/(m K).", "By the fitted force constants, the lowest optical mode at Γ is 46 cm⁻¹, moving the atoms mostly perpendicular to c, with 75% of its kinetic energy on Ta and 21% on Mo; and the lowest mode of the waves that double the cell, at A, is 37 cm⁻¹, moving the atoms mostly perpendicular to c, with 74% of its kinetic energy on Ta and 20% on Mo. Under 40 cm⁻¹ the fit can be off by tens of cm⁻¹, and can hide a weak instability. A mode can be low because its atoms are heavy, so these shares needn't show which atom is held most loosely. But a separate calculation by frozen waves gave 36 cm⁻¹ for the lowest optical mode at Γ and 1i cm⁻¹ for the lowest mode of the waves that double the cell. So at least one of the two calculations is off there, and the conductivity may be too.", "At 300 K its phonons are strongly damped. Heat then also shifts their frequencies, which is left out, and can change the value by a third or more.", "The fitted force constants give no imaginary phonon.", "Its harmonic spectrum, by frozen waves, leaves it unsettled whether any mode is imaginary. The lowest came out at 1i cm⁻¹ at A.", "The remaining notes are on the crystal's structure and ground state.", "The magnetic order is undecided, since the lowest states are too close to rank with confidence.", "The gap depends on the order: in r²SCAN+U and on the same k-points, another state, with opposed spins and no net moment, has a gap that is 0.17 eV wider."]}, "run_times": {"this_property": ["Drawing of randomly displaced supercells: 2 s on 4 vCPUs (AMD EPYC).", "r²SCAN+U single point, 82 runs (spin-polarised): from 23 s (54 atoms, 12 k-points) to 2.6 min (90 atoms, 3×3×3 k-mesh) on 16 vCPUs (AMD EPYC), summing to 59 min.", "PBEsol+U single point, 5 runs (18 atoms, spin-polarised): from 10 s (32 k-points, light settings) to 30 s (192 k-points) on 4 vCPUs (AMD EPYC), summing to 76 s.", "PBEsol+U search for the lowest filling of the orbitals, 2 runs (18 atoms, 18 k-points, spin-polarised, light settings): 9 to 67 s each on 4 vCPUs (AMD EPYC).", "PBEsol+U relaxation (18 atoms, 75 k-points, spin-polarised, 7 steps): 18 s on 4 vCPUs (AMD EPYC).", "PBEsol+U single point with band energies (18 atoms, 192 k-points, bands at 60 k-points, spin-polarised): 18 s on 16 vCPUs (AMD EPYC).", "PBEsol+U single point with band energies (18 atoms, 192 k-points, bands at 22 k-points, spin-polarised): 30 s on 4 vCPUs (AMD EPYC).", "PBEsol+U DFPT permittivity and Born charges with their ground state (18 atoms, 64 k-points, further k-points of its own for the field's response, spin-polarised): 31 s on 16 vCPUs (AMD EPYC).", "phono3py and FourPhonon, phonon Boltzmann transport with three-phonon scattering and randomly sampled four-phonon processes, after a fit of force constants to given forces (18 atoms, 405 three-phonon q-points): 2.3 min on 16 vCPUs (AMD EPYC).", "Together these used 17 vCPU-hours."]}}